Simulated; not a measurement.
{"formula": "C6H15ClN2S", "space_group": "P-1", "property": "band gap", "method": {"name": "HSE06, without phonons or spin–orbit coupling, but for the values that name the coupling", "program": "dft", "known_error": "In our tests on crystals of molecules or rare-gas atoms, HSE06's gap was 2 to 4.6 eV narrower than our G₀W₀'s and 3.8 narrower than one measured band gap, though 0.3 above one edge of absorption."}, "notes": ["Coordinates of k are in the reciprocal axes of the conventional cell."], "values": {"band_gap_eV": 4.46, "gap_type": "direct", "valence_top_at": "Γ", "conduction_bottom_at": "Γ", "least_direct_gap_eV": 4.46, "band_gap_with_spin_orbit_eV": 4.46}, "structure": {"cell": {"a": 5.93, "b": 7.454, "c": 10.591, "alpha": 80.59, "beta": 79.86, "gamma": 88.17}, "sites": [["C", "2i", 0.0992, 0.0983, 0.3098], ["C", "2i", 0.1109, 0.264, 0.6155], ["C", "2i", 0.2073, 0.6136, 0.2434], ["C", "2i", 0.2271, 0.9291, 0.2763], ["C", "2i", 0.2431, 0.7534, 0.7624], ["C", "2i", 0.3468, 0.6874, 0.8805], ["H", "2i", 0.0147, 0.9264, 0.5965], ["H", "2i", 0.0169, 0.184, 0.8109], ["H", "2i", 0.0334, 0.1672, 0.1172], ["H", "2i", 0.0293, 0.2978, 0.53], ["H", "2i", 0.0957, 0.5182, 0.2166], ["H", "2i", 0.2081, 0.3794, 0.6282], ["H", "2i", 0.2273, 0.1966, 0.3183], ["H", "2i", 0.2245, 0.1473, 0.6069], ["H", "2i", 0.2726, 0.5543, 0.3311], ["H", "2i", 0.2884, 0.7702, 0.956], ["H", "2i", 0.2961, 0.5454, 0.9167], ["H", "2i", 0.3279, 0.8785, 0.3517], ["H", "2i", 0.3513, 0.6523, 0.1653], ["H", "2i", 0.3419, 0.9554, 0.1826], ["H", "2i", 0.5329, 0.691, 0.8581], ["N", "2i", 0.0382, 0.8292, 0.7869], ["N", "2i", 0.0711, 0.7789, 0.2683], ["S", "2i", 0.3752, 0.7268, 0.6123], ["Cl", "2i", 0.241, 0.1824, 0.9306]], "relaxed_in": "r²SCAN+rVV10", "starting_structure": "a measured one from the Crystallography Open Database"}, "ground_state": {"method": "r²SCAN+rVV10", "program": "dft", "energy_above_hull_meV_per_atom": 117, "band_gap_eV": 3.53, "magnetic_order": "none"}, "notes_on_the_results": {"notes": ["The valence bands are as high at the zone-boundary point k = (0, 0.5, 0.5), to within 0.01 eV.", "Spin–orbit coupling doesn't change the gap in r²SCAN on this structure, and so is taken not to change HSE06's.", "The remaining notes are on the crystal's structure and ground state.", "Its volume ends 7% smaller than in the measured structure from which it began. The calculation leaves out thermal and zero-point expansion."]}, "run_times": {"this_property": ["HSE06 single point with band energies (50 atoms, 12 k-points, bands at 6 k-points): 20 s on 16 vCPUs (AMD EPYC).", "r²SCAN single point, 2 runs (50 atoms): 7 s (24 k-points) and 12 s (90 k-points) on 16 vCPUs (AMD EPYC).", "r²SCAN single point with band energies, 2 runs (50 atoms, 24 k-points): 8 s (bands at 45 k-points) and 15 s (bands at 113 k-points) on 16 vCPUs (AMD EPYC).", "r²SCAN+SOC single point with band energies (50 atoms, 24 k-points, with a search for the band edges over many further k-points): 16 s on 16 vCPUs (AMD EPYC).", "Together these used 21 vCPU-minutes.", "Of these, the runs added for a study of the band edges with spin–orbit coupling (methods run: r²SCAN, r²SCAN+SOC) used 15 vCPU-minutes.", "A calculation may also rest on runs that weren't added for it."]}}